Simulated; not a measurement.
{"formula": "Na2PdO2", "space_group": "Immm", "property": "point defect", "of": {"defect": "interstitial H"}, "method": {"name": "DD-RSH-CAM supercell at one k-point, with the atoms held where r²SCAN left them after a search in PBEsol, and corrected for its size", "program": "VASP 6.6.1, with our DFT code for the band gap and the permittivities, and pydefect 0.10.1 for the correction"}, "notes": ["Charges from +1 to −1 were calculated, in a supercell of 60 atoms whose images lie 9.5 Å apart. There, at one mean-value k-point, away from Γ, VASP relaxed ten defect structures with PBEsol, and then, with r²SCAN, the best at each charge that the defect held. A relaxation stops, often at its first step in the second functional, once it is predicted to gain under 4 meV more in the first or 8 meV in the second, and that gain is counted. One that runs out of steps may have up to 50 meV left. The size correction (after Kumagai and Oba) uses a static permittivity of 5.4 to 10.6 by axis.", "VASP then ran DD-RSH-CAM on three of the defect's structures and on the perfect cell, with the atoms held. Those are the states that were stable in r²SCAN or might become so, and the hybrid hasn't tested any other charge. The valence-band top is the perfect cell's highest level, moved by r²SCAN's step from its k-point to the true top, and the gap of 4.9 eV is DD-RSH-CAM's by our DFT code. DD-RSH-CAM's share of exact exchange falls from 100% at short range to 24% at long range, which is the inverse of the crystal's electronic permittivity, and is half way between at 0.4 Å. Where a band edge is made of d levels whose shell isn't full, DD-RSH-CAM's gap can be far too wide: by 1 to 3 eV in the monoxides from MnO to NiO (Liu et al., 2020, J. Phys.: Condens. Matter 32, 015502). In our tests it is 0.7 eV too wide in TiO₂, whose shell is empty, and in LiCoO₂, whose cobalt has no moment, it is 6.5 eV where HSE06 gives 4.2.", "Only its likeliest places were calculated, so a lower one may have been missed. Only the nearest neighbours are listed, so longer bonds may be left out.", "The remaining notes are on the crystal's structure and ground state.", "In our tests on compounds of Rh, Ir, Pd, Pt or Au with oxygen or a halogen, the gap in r²SCAN was typically 30 to 50% narrower than HSE06's, which may itself be too wide."], "values": {"host_band_gap_eV": 4.86, "stable_charges": [1, 0, -1], "transition_levels": [{"charges": "+1/0", "above_valence_band_eV": 2.77, "below_conduction_band_eV": 2.09}, {"charges": "0/-1", "above_valence_band_eV": 3.79, "below_conduction_band_eV": 1.06}]}, "structure": {"cell": {"a": 3.071, "b": 4.549, "c": 9.63}, "sites": [["Na", "4i", 0, 0, 0.3201], ["Pd", "2a", 0, 0, 0], ["O", "4j", 0.5, 0, 0.14]], "relaxed_in": "r²SCAN", "starting_structure": "a calculated one, made by putting other elements into a structure from the Materials Project or the Crystallography Open Database and relaxing it with the learned potential PET-OMat"}, "ground_state": {"method": "r²SCAN", "program": "our DFT code", "energy_above_hull_meV_per_atom": 0, "magnetic_order": "none"}, "notes_on_the_results": {"notes": ["As the Fermi level rises through the gap, the defect's charge goes from +1 to 0, then −1. (+1/0) lies 2.77 eV above the valence-band top and 2.09 eV below the conduction-band bottom. (0/−1) lies 3.79 eV above the valence-band top and 1.06 eV below the conduction-band bottom.", "Counting from the valence-band top, the study from r²SCAN's energies, in HSE06's gap of 3.1 eV, has (+1/0) at 1.67 eV; (0/−1) at 2.03 eV. That puts (+1/0) 1.44 eV and (0/−1) 1.08 eV below HSE06's conduction-band bottom.", "At a charge of +1, it has 1 O at 0.97 Å. At a charge of 0, with one unpaired electron and 75% of the atoms' spin on one Pd, it has 1 O at 0.99 Å. At a charge of −1, it has 4 Na at 2.21 Å and 2 Pd at 2.38 Å."], "on_the_method": {"known_error": "This sort of defect wasn't checked systematically, but donors' levels deeper than 0.1 eV were 0.4 eV from measured ones on average, and anion vacancies' 0.2 eV."}}, "run_times": {"this_property": ["Our DFT code, r²SCAN DFPT permittivity and Born charges with their ground state (5 atoms, 240 k-points, further k-points of its own for the field's response): 21 s on 4 vCPUs (Intel Xeon).", "Our DFT code, RPA@r²SCAN dielectric matrix at one q-point with its ground state (5 atoms, 9 k-points, 604 empty bands, 150 eV screening cutoff): 6 s on 4 vCPUs (Intel Xeon).", "Our DFT code, DD-RSH-CAM single point (5 atoms, 135 k-points): 11 s on 16 vCPUs (AMD EPYC).", "Our DFT code, DD-RSH-CAM's screened stand-in single point with band energies (5 atoms, 135 k-points, bands at 7 k-points): 81 s on 16 vCPUs (Intel Xeon).", "Our DFT code, r²SCAN single point (5 atoms, 135 k-points): 7 s on 4 vCPUs (Intel Xeon).", "Our DFT code, HSE06 single point with band energies (5 atoms, 135 k-points, bands at 7 k-points): 34 s on 16 vCPUs (Intel Xeon).", "Our DFT code, r²SCAN single point with band energies (5 atoms, 384 k-points, bands at 4 k-points): 8 s on 4 vCPUs (Intel Xeon).", "Our DFT code, r²SCAN DFPT Γ-point phonons, permittivity and Born charges with their ground state (5 atoms, 240 k-points, further k-points of its own for the field's response): 12 s on 16 vCPUs (Intel Xeon).", "pydefect, finite-size charge corrections, 12 runs: 2 to 3 s each on 4 vCPUs, summing to 27 s.", "Its runs, timed or not, include those on the perfect crystal, and the semilocal search for the defect's structures."]}}